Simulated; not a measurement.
{"formula": "CsKSnI4", "space_group": "I4mm", "property": "relaxed structure and formation energy", "method": {"name": "r²SCAN+rVV10", "program": "our DFT code"}, "notes": ["A learned potential took the relaxation's first steps, and DFT finished it. No distortion of lower symmetry was looked for, except any that an order of spins or orbitals brings, so the crystal may be unstable against one.", "The values with spin–orbit coupling rest on a further run, with no atom moved. All the others leave it out. In our tests on six compounds, our DFT code and VASP differed by 0.01 eV per atom on average in the coupling's effect on the formation energy.", "The hull is built from a list of measured and predicted phases of these elements, in the same method. Most of those were relaxed by a learned potential and then loosely by DFT, which in a few left the potential's cell as it was.", "A label such as I1 counts that element's sites, in the structure's order.", "The formation energy is relative to bcc Cs, bcc K, grey Sn and solid I₂.", "Our list of phases has no other structure of this formula, so none was compared.", "With spin–orbit coupling a gap in r²SCAN+rVV10 is usually too narrow, so it needn't be nearer the real one than the gap without."], "caution": "Some of these results are doubtful; see the notes after them.", "structure": {"cell": {"a": 6.089, "c": 18.473}, "sites": [["Cs", "2a", 0, 0, 0], ["K", "2a", 0, 0, 0.272], ["Sn", "2a", 0, 0, 0.6356], ["I", "2a", 0, 0, 0.4614], ["I", "2a", 0, 0, 0.8019], ["I", "4b", 0, 0.5, 0.1417]], "relaxed_in": "r²SCAN+rVV10", "before_relaxation": {"source": "a calculated one from the Alexandria database", "space_group": "I4mm", "cell": {"a": 6.228, "c": 18.781}, "sites": [["Cs", "2a", 0, 0, 0], ["K", "2a", 0, 0, 0.2752], ["Sn", "2a", 0, 0, 0.637], ["I", "2a", 0, 0, 0.4637], ["I", "2a", 0, 0, 0.802], ["I", "4b", 0, 0.5, 0.1437]]}}, "values": {"formation_energy_eV_per_atom": -1.173, "energy_above_hull_meV_per_atom": 75, "cohesive_energy_eV_per_atom": 2.74, "band_gap_eV": 0.98, "gap_is_direct": true, "least_direct_gap_eV": 0.98, "density_g_per_cm3": 3.87, "volume_Å3_per_atom": 48.91, "magnetic_order": "none", "formation_energy_with_spin_orbit_eV_per_atom": -1.157, "band_gap_with_spin_orbit_eV": 0.77, "least_direct_gap_with_spin_orbit_eV": 0.77, "dimensions_of_bonding": 3, "is_polar": true, "nearest_neighbours_Å": {"Sn–I": 3.05, "K–I": 3.5, "Cs–I": 3.66}, "neighbours": {"Cs": "9 I (1 at 3.66, 4 at 4.02 and 4 at 4.36 Å)", "K": "5 I (1 at 3.50 and 4 at 3.88 Å) [4 more I at 4.34 Å]", "Sn": "6 I (4 at 3.05, 1 at 3.07 and 1 at 3.22 Å) [SnI₆ octahedron]", "I1": "1 Sn at 3.22 Å, 1 K at 3.50 Å and 4 Cs at 4.36 Å", "I2": "1 Sn at 3.07 Å and 1 Cs at 3.66 Å", "I3": "2 Sn at 3.05 Å (176° apart), 2 K at 3.88 Å and 2 Cs at 4.02 Å"}, "lowest_mixture_of_other_formulas": [{"formula": "CsSnI3", "space_group": "Pnma", "share_of_atoms": 0.714, "formation_energy_eV_per_atom": -1.071, "structure_is_from": "the Materials Project"}, {"formula": "KI", "space_group": "Fm-3m", "share_of_atoms": 0.286, "formation_energy_eV_per_atom": -1.693, "structure_is_from": "the Materials Project"}], "energy_above_that_mixture_meV_per_atom": 75}, "notes_on_the_results": {"notes": ["Through its 6 I, Sn shares corners with 4 Sn (Sn–I–Sn 176°). That count leaves out Cs and K.", "No moments survive from a start with parallel spins.", "The band gap is direct, at the zone-boundary point k = (0.5, 0.5, 0). Here k is in the reciprocal axes of the conventional cell.", "At its size, the gap in r²SCAN+rVV10 is typically 20 to 40% too narrow, by our tests, and can be under half the real one."], "on_the_method": {"known_error": "On compounds with a large volume per atom in our tests, it missed measured formation enthalpies by 0.06 eV per atom and volumes by 1.7% on average. Its competing phases and elements may have used any of our builds. Put on one zero, their energies agreed within 0.13 meV per atom in nine of ten, but about one magnetic run in fifty ended in another state."}}, "run_times": {"relaxation_and_ground_state": ["The learned potential PET-MAD, first guess at the structure, which DFT may not use (7 atoms): 12 s on 4 vCPUs (AMD EPYC).", "Our DFT code, r²SCAN+rVV10 single point, 2 runs (7 atoms, 32 k-points): 16 s (spin-polarised) and 18 s on 4 vCPUs (Intel Xeon).", "Our DFT code, r²SCAN+rVV10 relaxation (7 atoms, 32 k-points, 5 steps): 22 s on 4 vCPUs (Intel Xeon).", "Our DFT code, r²SCAN+rVV10 relaxation (7 atoms, 147 k-points, 6 steps): 19 s on 16 vCPUs (Intel Xeon).", "Our DFT code, r²SCAN+rVV10 single point with band energies, 4 runs (7 atoms, 32 k-points): from 20 s (bands at 16 k-points) to 32 s (bands at 41 k-points) on 4 vCPUs (Intel Xeon), summing to 93 s.", "Our DFT code, r²SCAN+rVV10+SOC single point with band energies, 2 runs (7 atoms, 32 k-points): 14 s (with a search for the band edges over many further k-points) and 17 s (bands at 7 k-points) on 16 vCPUs (Intel Xeon).", "Together these used 24 vCPU-minutes."]}}